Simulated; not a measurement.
{"formula": "PbCN2", "space_group": "Pnma", "property": "relaxed structure and formation energy", "method": {"name": "r²SCAN+rVV10", "program": "dft", "known_error": "On layered crystals in our tests, it missed measured formation enthalpies by 0.08 eV per atom and volumes by 1.9% on average. Its competing phases and elements may have used any of our builds. Put on one zero, their energies agreed within 0.13 meV per atom in nine of ten, but about one magnetic run in fifty ended in another state."}, "notes": ["A learned potential took the relaxation's first steps, and DFT finished it. No distortion of lower symmetry was looked for, except any that an order of spins or orbitals brings, so the crystal may be unstable against one.", "The values with spin–orbit coupling rest on a further run, with no atom moved. All the others leave it out. In our tests on four compounds of Pb, formation energies lay 0.12 eV per atom below measured enthalpies on average without the coupling, and 0.03 below with it.", "The hull is built from a list of measured and predicted phases of these elements, in the same method. Most of those were relaxed by a learned potential and then loosely by DFT, which in a few left the potential's cell as it was.", "Without spin–orbit coupling, which lowers free atoms of Tl, Pb, Bi and Po, the cohesive energy is too high.", "A label such as N1 counts that element's sites, in the structure's order.", "The formation energy is relative to fcc Pb, graphite and N₂ molecules.", "With spin–orbit coupling a gap in r²SCAN+rVV10 is usually too narrow, so it needn't be nearer the real one than the gap without."], "caution": "Some of these results are doubtful; see the notes after them.", "values": {"formation_energy_eV_per_atom": 0.03, "energy_above_hull_meV_per_atom": 53, "cohesive_energy_eV_per_atom": 5.07, "band_gap_eV": 1.97, "gap_is_direct": false, "least_direct_gap_eV": 2.26, "density_g_per_cm3": 6.61, "volume_Å3_per_atom": 15.52, "magnetic_order": "none", "formation_energy_with_spin_orbit_eV_per_atom": 0.099, "band_gap_with_spin_orbit_eV": 1.83, "least_direct_gap_with_spin_orbit_eV": 2.13, "dimensions_of_bonding": 2, "is_polar": false, "nearest_neighbours_Å": {"C–N": 1.21, "Pb–N": 2.35}, "neighbours": {"Pb": "5 N (1 at 2.35, 2 at 2.57 and 2 at 2.63 Å)", "C": "2 N at 1.21 and 1.24 Å (177° apart)", "N1": "1 C at 1.21 Å and 2 Pb at 2.57 Å", "N2": "1 C at 1.24 Å and 3 Pb (1 at 2.35 and 2 at 2.63 Å)"}, "shortest_distances_of_other_pairs_Å": {"Pb–Pb": 3.82}, "lowest_mixture_of_other_formulas": [{"formula": "N2", "space_group": "P4_2/mnm", "share_of_atoms": 0.5, "formation_energy_eV_per_atom": -0.047, "structure_is_from": "the Materials Project"}, {"formula": "C", "share_of_atoms": 0.25}, {"formula": "Pb", "share_of_atoms": 0.25}], "energy_above_that_mixture_meV_per_atom": 53}, "measured": ["Measured: density 6.8 g/cm³.", "Measured on PbCN2 (Pna21): volume 15.75 Å³/atom (diffraction)."], "structure": {"cell": {"a": 5.535, "b": 3.83, "c": 11.714}, "sites": [["Pb", "4c", 0.1097, 0.25, 0.1378], ["C", "4c", 0.3814, 0.25, 0.9005], ["N", "4c", 0.0812, 0.25, 0.6425], ["N", "4c", 0.1723, 0.25, 0.9392]], "relaxed_in": "r²SCAN+rVV10", "before_relaxation": {"source": "a calculated one from the Materials Project", "space_group": "Pnma", "cell": {"a": 5.544, "b": 3.861, "c": 12.014}, "sites": [["Pb", "4c", 0.1135, 0.25, 0.1342], ["C", "4c", 0.3814, 0.25, 0.9005], ["N", "4c", 0.0802, 0.25, 0.6427], ["N", "4c", 0.1738, 0.25, 0.9399]]}}, "notes_on_the_results": {"notes": ["Through its 5 N, Pb shares edges with 4 Pb. That count leaves out C.", "The strongest bonds, judged by their lengths, form layers, and the shortest contact between those is Pb–N at 3.38 Å.", "No other structure of this formula was found to lie lower.", "The relaxed crystal is itself among the listed phases, one from the Materials Project, and the Materials Project or the COD lists a sample in its space group.", "No moments survive from a start with parallel spins.", "The band gap is indirect, from a point near k = (0.22, 0, 0) to the zone-boundary point k = (0.5, 0, 0.5). The least direct gap lies at the zone-boundary point k = (0.5, 0, 0.5). Here k is in the reciprocal axes of the conventional cell.", "Spin–orbit coupling narrows the gap in r²SCAN+rVV10 little, if at all. In our tests on such compounds of Pb, Bi or Po, that gap was typically 20 to 30% narrower than HSE06's, which may itself be too wide."]}, "run_times": {"relaxation_and_ground_state": ["r²SCAN+rVV10 single point, 2 runs (16 atoms): 9 s (24 k-points) and 29 s (32 k-points, spin-polarised) on 4 vCPUs.", "r²SCAN+rVV10 relaxation (16 atoms, 32 k-points, 8 steps): 14 s on 4 vCPUs (AMD EPYC 9R45).", "r²SCAN+rVV10 relaxation (16 atoms, 160 k-points, 2 steps): 3 s on one H100 GPU.", "r²SCAN+rVV10 single point with band energies, 3 runs (16 atoms, 32 k-points): from 9 s (bands at 5 k-points) to 13 s (bands at 6 k-points) on 4 vCPUs, summing to 32 s.", "r²SCAN+rVV10 single point with band energies (16 atoms, 32 k-points, bands at 38 k-points): 6 s on 16 vCPUs (AMD EPYC).", "r²SCAN+rVV10+SOC single point with band energies (16 atoms, 24 k-points, bands at 13 k-points): 20 s on 4 vCPUs (Intel Xeon 6975P-C).", "r²SCAN+rVV10+SOC single point with band energies (16 atoms, 24 k-points, with a search for the band edges over many further k-points): 3 s on one H100 GPU.", "Together these used 8.5 vCPU-minutes and 6 s of an H100."]}}